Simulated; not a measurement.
{"formula": "C18H12Br2F4N2", "space_group": "P-1", "property": "electric field gradients and quadrupole couplings", "method": {"name": "r²SCAN+rVV10", "program": "dft", "known_error": "In our tests on 74 crystals, 83 quadrupole couplings of various elements lay typically 10% from the measured ones, and within 25% four times in five, though small ones can be far off."}, "notes": ["The gradients are for atoms at rest. Vzz is the tensor's principal value of largest size. A coupling is the size of eQVzz/h, for the isotope's tabulated quadrupole moment Q (Stone, IAEA, INDC(NDS)-0833, 2021). A site's number counts its element's sites in the structure's order.", "Our tests had no ²H, and no ¹⁴N in a molecule. Where water or a CH₃, NH₃ or NH₄ group turns, a measured coupling is an average, and can be far smaller.", "The remaining notes are on the crystal's structure and ground state.", "In a crystal of molecules, the gap in r²SCAN+rVV10 was typically 35 to 45% narrower than by G₀W₀ in our tests."], "values": {"sites": {"C1": {"Vzz_1e21_V_per_m2": 3.98, "asymmetry": 0.51}, "C2": {"Vzz_1e21_V_per_m2": 4.14, "asymmetry": 0.48}, "C3": {"Vzz_1e21_V_per_m2": 2.07, "asymmetry": 0.8}, "C4": {"Vzz_1e21_V_per_m2": 0.82, "asymmetry": 0.61}, "C5": {"Vzz_1e21_V_per_m2": 3.82, "asymmetry": 0.22}, "C6": {"Vzz_1e21_V_per_m2": 2.69, "asymmetry": 0.16}, "C7": {"Vzz_1e21_V_per_m2": 2.91, "asymmetry": 0.1}, "C8": {"Vzz_1e21_V_per_m2": 2.92, "asymmetry": 0.53}, "C9": {"Vzz_1e21_V_per_m2": 2.54, "asymmetry": 0.58}, "H1": {"Vzz_1e21_V_per_m2": 2.77, "asymmetry": 0.03, "isotope": "2H", "quadrupole_coupling_size_MHz": 0.191, "highest_NQR_line_MHz": 0.145}, "H2": {"Vzz_1e21_V_per_m2": 2.81, "asymmetry": 0.04, "isotope": "2H", "quadrupole_coupling_size_MHz": 0.194, "highest_NQR_line_MHz": 0.147}, "H3": {"Vzz_1e21_V_per_m2": 2.81, "asymmetry": 0.03, "isotope": "2H", "quadrupole_coupling_size_MHz": 0.194, "highest_NQR_line_MHz": 0.147}, "H4": {"Vzz_1e21_V_per_m2": 2.89, "asymmetry": 0.07, "isotope": "2H", "quadrupole_coupling_size_MHz": 0.199, "highest_NQR_line_MHz": 0.153}, "H5": {"Vzz_1e21_V_per_m2": 2.87, "asymmetry": 0.05, "isotope": "2H", "quadrupole_coupling_size_MHz": 0.198, "highest_NQR_line_MHz": 0.151}, "H6": {"Vzz_1e21_V_per_m2": 2.81, "asymmetry": 0.08, "isotope": "2H", "quadrupole_coupling_size_MHz": 0.194, "highest_NQR_line_MHz": 0.149}, "N": {"Vzz_1e21_V_per_m2": -9.11, "asymmetry": 0.21, "isotope": "14N", "quadrupole_coupling_size_MHz": 4.5, "highest_NQR_line_MHz": 3.62}, "Br": {"Vzz_1e21_V_per_m2": 85.5, "asymmetry": 0.08, "Vzz_axis": "towards a neighbouring C", "isotope": "79Br", "quadrupole_coupling_size_MHz": 638, "highest_NQR_line_MHz": 319}, "F1": {"Vzz_1e21_V_per_m2": 28.8, "asymmetry": 0.14}, "F2": {"Vzz_1e21_V_per_m2": 28.5, "asymmetry": 0.14}}}, "structure": {"cell": {"a": 6.756, "b": 7.284, "c": 9.07, "alpha": 82.94, "beta": 84.81, "gamma": 76.29}, "sites": [["C", "2i", 0.0206, 0.3434, 0.105], ["C", "2i", 0.0814, 0.4787, 0.8571], ["C", "2i", 0.1036, 0.3198, 0.9609], ["C", "2i", 0.1939, 0.7609, 0.3948], ["C", "2i", 0.3102, 0.6005, 0.3105], ["C", "2i", 0.3655, 0.4144, 0.3768], ["C", "2i", 0.366, 0.6332, 0.1596], ["C", "2i", 0.474, 0.2739, 0.2907], ["C", "2i", 0.4718, 0.4836, 0.0807], ["H", "2i", 0.0414, 0.8154, 0.3539], ["H", "2i", 0.1781, 0.7173, 0.5137], ["H", "2i", 0.2693, 0.8798, 0.3771], ["H", "2i", 0.3272, 0.3787, 0.4937], ["H", "2i", 0.3268, 0.775, 0.1025], ["H", "2i", 0.5211, 0.1281, 0.3409], ["N", "2i", 0.4728, 0.6954, 0.8534], ["Br", "2i", 0.2456, 0.0799, 0.9106], ["F", "2i", 0.0392, 0.1961, 0.2097], ["F", "2i", 0.1582, 0.4623, 0.7172]], "relaxed_in": "r²SCAN+rVV10", "starting_structure": "a measured one from the Crystallography Open Database"}, "ground_state": {"method": "r²SCAN+rVV10", "program": "dft", "energy_above_hull_meV_per_atom": 342, "magnetic_order": "none"}, "notes_on_the_results": {"notes": ["By Löwdin's projections, Br's p orbital along the axis of Vzz holds 1.11 electrons, and the two across it 1.93 each on average. These counts move charge from anions to cations, so they compare only between sites with like neighbours, and to about 0.03 electron. In our tests such counts followed large changes of a gradient, but not always those of about 10%."]}, "run_times": {"this_property": ["r²SCAN+rVV10 single point with electric field gradients (38 atoms, 90 k-points): 18 s on 16 vCPUs (AMD EPYC).", "r²SCAN+rVV10 single point (38 atoms, 90 k-points): 28 s on 16 vCPUs (AMD EPYC).", "Together these used 12 vCPU-minutes."]}}